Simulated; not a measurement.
{"fragment": "Rh(acac)3", "formula": "RhC15H21O6", "covered_by": "N(CH3)2*, 4 in the cell, or 2.5 a nm²", "abbreviations": {"acac": "acetylacetonate, C5H7O2"}, "face": "MnP-type RhSi(011)", "about": "Part of a network of reactions for the thermal atomic layer deposition of RhSi on itself. The slab was cut from the crystal at rev-vdW-DF2's lattice (a = 5.570, b = 3.107, c = 6.393 Å), and is 7.0 Å thick, with its lowest 50% of atoms held and Si outermost. In rev-vdW-DF2 it had the lowest surface energy of 38 endings of 9 low-index faces that aren't polar, each in its smallest cell, at chemical potentials midway between those of the film's equilibria with its two neighbouring solids. In rev-vdW-DF2's tests of this slab with Cl, CO and an adatom, a finer k-mesh than the energies' moved an energy of adsorption by up to 0.02 eV (1.2%), and more held layers by 0.05 eV (3.8%), where the percentages are of those energies' mean size. The film is taken to be this form of the crystal, though it may grow in another, or be amorphous.", "method": "Plane-wave PAW DFT in our DFT code. rev-vdW-DF2 made the structures and vibrations, from starts that learned potentials proposed, and r²SCAN+rVV10, optB88-vdW and RPBE are single points on those structures. optB88-vdW is close kin to rev-vdW-DF2, so their agreement shows little. RPBE has no dispersion, so it binds large fragments too weakly, to the slab and to each other. A star marks what is adsorbed. Energies are electronic, with no zero-point energy unless they say so. PET-MAD ran with D3 dispersion. The slab is Rh48Si48, with its lowest 48 atoms held, in a cell of 1.58 nm² by 30 Å, with a dipole correction. Its k-mesh is 2×2 shifted for structures and 2×2 shifted for energies, which are extrapolated from a Gaussian smearing of 0.2 eV. Each energy had a search for lower electronic states. rev-vdW-DF2's also tested for a magnet, and the other methods have spin only where it found one. In a bond or a structure the slab's atoms are marked (s) and the layer's (l), and z is from the slab's highest atom under the layer alone. Atoms count as bonded within 1.22 times the sum of their covalent radii plus 0.1 Å, and hollows of different stacking aren't told apart. Wavenumbers are with the slab held still, so by the reduced mass the stretch of a bond to one of its atoms is too low, by up to about half where that atom is much the lighter. The layer is held still too, so the stretch of a heavy atom's bond to one of its light atoms can be several times too low. The layer's copies are spectators, and whatever the equation names is added to them. Every structure has that same count, which stay whole on the slab but are arranged anew, and its energy is taken against the layer alone, as its own search arranged it, which needn't be the lowest way. What is added can squeeze the spectators into the rest of a small cell, which can cost more than on a wide face at this coverage. Only a metal atom that is added, bare or in a complex, may bond to spectators, and not if one of its ligands is their like. Any other bond to one counts as another species, and so as another step. Whether such a layer would form, or last at a process's temperature, isn't tested here.", "the_layer_alone_in_rev-vdW-DF2": {"copies_by_their_bonds": {"N to 1 Si": 4}}, "known_errors": ["Against 9 binding energies of H, O and small molecules on Ru, Rh and Ir, derived from measurements, the mean absolute error was 0.33 eV (29% of the mean size) in rev-vdW-DF2, 0.49 (43%) in r²SCAN+rVV10, 0.33 (29%) in optB88-vdW and 0.29 (25%) in RPBE. In rev-vdW-DF2, all of them were too strong. RPBE's error is mostly that of NH₃ and two alkanes, which it binds too weakly or not at all. In rev-vdW-DF2, 7 differences between them of over 0.2 eV (0.61 on average) were 25% off, and 100% had the right sign. So rev-vdW-DF2 missed our pass mark (0.2 eV and 25%, with differences under 50% off and 85% right in sign). Trends between faces are barely tested. No measured case had a halogen, a precursor or a large ligand, or was on Mo or a compound.", "In all 26 whole reactions that were checked against tabulated enthalpies (of metal halides, carbonyls and RuO₄), all four methods put the way from the gaseous precursor to the film too far uphill, by a mean 1.6 to 1.9 eV a molecule (47% to 57% of the mean size). Their spread doesn't show this error, and how it's shared among the steps is unknown.", "That check is of clean faces. Among spectators only two values were checked, water's binding among O on Ru and CO's barrier to burning among O on Rh (with 0.44 of a layer, against the measured 0.5), and the mean absolute error was 0.18 eV (20% of the mean size) in rev-vdW-DF2, 0.33 (37%) in r²SCAN+rVV10, 0.18 (21%) in optB88-vdW and 0.27 (30%) in RPBE. These are too few for a pass.", "A lower arrangement may exist. A fragment that is no step's reactant has seldom had such a start.", "Of 161 random states and tops on covered faces, a search twice as long from another seed found one lower by over 0.1 eV for 29 (18%), by 1.12 eV at most, and only a higher one for 25. It found one for 1 of the 2 that had none.", "In 14 random cases with no spin in the narrower cells, VASP's r²SCAN+rVV10 gave the saddles' heights over their two ends within 0.008 eV of this program's on average (1.0% of their mean size), and 0.04 eV at worst."], "search": "The learned potential PET-MAD relaxed 56 starts, and then 32 changes to the lowest. The starts brought the free molecule down onto the layer or into a hole in it, or took its poses from the clean face, so a lower form may lie behind a barrier. Another learned potential relaxed the lowest again. DFT relaxed 5 of the proposed structures.", "reaction": "Rh(acac)3(g) → Rh(acac)3*", "its_energy_eV": {"covered": {"rev-vdW-DF2": -1.11, "r²SCAN+rVV10": -1.27, "optB88-vdW": -1.5, "RPBE": 0.71, "range": "2.21 eV, 193% of their mean size (0.39 eV without RPBE)", "signs": "differ, but only by RPBE's"}, "clean": {"rev-vdW-DF2": -1.7, "r²SCAN+rVV10": -2.1, "optB88-vdW": -1.85, "RPBE": 0.98}}, "rise_from_the_clean_face_eV": {"rev-vdW-DF2": 0.59, "r²SCAN+rVV10": 0.83, "optB88-vdW": 0.34, "RPBE": -0.27, "range": "1.10 eV, 217% of their mean size (0.49 eV without RPBE)", "signs": "differ, but only by RPBE's"}, "in_rev-vdW-DF2": {"bonded": "no bond to the slab", "bonded_on_the_clean_face": "C to 1 Si (×2); C to 1 Rh; O to 1 Si", "bonds_to_the_slab_Å": "none, and the nearest contact is 2.71 Å", "own_bonds_Å": {"C2–C6": 1.51, "Rh1–O7": 2.0, "C6–O7": 1.28, "C6–C8": 1.41, "C8–C10": 1.41, "C10–C11": 1.51, "Rh1–O15": 2.01, "C10–O15": 1.28, "C16–C20": 1.51, "Rh1–O21": 2.01, "C20–O21": 1.28, "C20–C22": 1.41, "C22–C24": 1.4, "C24–C25": 1.51, "Rh1–O29": 2.01, "C24–O29": 1.28, "C30–C34": 1.51, "Rh1–O35": 2.01, "C34–O35": 1.28, "C34–C36": 1.4, "C36–C38": 1.41, "C38–C39": 1.5, "Rh1–O43": 2.0, "C38–O43": 1.28}, "bader_charge_e": -0.07, "bader_charges_e": {"Rh1": 1.43, "C2": 0.02, "C6": 0.75, "O7": -1.05, "C8": -0.06, "C10": 0.75, "C11": 0.02, "O15": -1.05, "C16": 0.01, "C20": 0.75, "O21": -1.04, "C22": -0.06, "C24": 0.74, "C25": 0.0, "O29": -1.05, "C30": 0.02, "C34": 0.75, "O35": -1.05, "C36": -0.06, "C38": 0.75, "C39": -0.0, "O43": -1.05}, "work_function_eV": {"the_layer_alone": 4.08, "with_it": 3.88}, "wavenumbers_cm-1": "10i 18 25 28 35 41 45 54 62 73 75 79 84 85 90 96 100 115 172 179 185 189 194 196 209 222 233 250 260 263 265 271 279 338 343 345 425 429 432 454 456 461 537 542 543 626 630 647 651 654 659 680 682 688 765 766 770 920 924 926 934 939 942 996 997 1003 1004 1009 1012 1012 1013 1014 1016 1018 1018 1187 1190 1195 1248 1253 1256 1325 1335 1338 1345 1346 1347 1389 1393 1400 1405 1407 1411 1418 1418 1420 1421 1422 1427 1445 1456 1462 1501 1507 1510 1527 1537 1547 2885 2914 2931 2951 2953 2954 2978 2982 2993 3007 3010 3011 3022 3023 3033 3050 3051 3052 3103 3106 3107", "to_the_nearest_spectators_Å": ["H23–H(l) 2.29", "H17–H(l) 2.32", "H26–H(l) 2.41"], "structure_Å": "Rh1 0.00 0.00 4.95; C2 -0.65 3.66 7.04; H3 -1.28 3.91 7.90; H4 0.39 3.91 7.25; H5 -0.97 4.27 6.18; C6 -0.75 2.20 6.67; O7 0.04 1.85 5.72; C8 -1.67 1.37 7.34; H9 -2.26 1.84 8.12; C10 -1.89 0.00 7.13; C11 -2.90 -0.72 7.99; H12 -3.37 -0.06 8.72; H13 -2.41 -1.55 8.51; H14 -3.68 -1.17 7.34; O15 -1.32 -0.75 6.26; C16 -0.70 -3.69 2.91; H17 0.35 -3.90 2.70; H18 -1.01 -4.36 3.73; H19 -1.31 -3.91 2.02; C20 -0.85 -2.26 3.37; O21 0.08 -1.84 4.14; C22 -1.99 -1.53 2.96; H23 -2.71 -2.09 2.37; C24 -2.31 -0.19 3.23; C25 -3.60 0.39 2.72; H26 -4.09 0.94 3.53; H27 -4.27 -0.38 2.32; H28 -3.39 1.11 1.90; O29 -1.58 0.64 3.88; C30 3.61 -0.62 7.14; H31 3.23 -0.27 8.10; H32 4.63 -0.24 6.98; H33 3.64 -1.72 7.18; C34 2.68 -0.19 6.03; O35 1.46 -0.55 6.21; C36 3.18 0.51 4.93; H37 4.25 0.75 4.95; C38 2.48 0.89 3.77; C39 3.22 1.56 2.65; H40 3.16 0.92 1.74; H41 4.28 1.73 2.89; H42 2.74 2.51 2.38; O43 1.24 0.70 3.54; H(l) -3.71 -3.91 3.34; H(l) 2.37 -2.97 2.05; H(l) -5.82 2.59 3.22"}, "notes": ["Rh(acac)3* is bound differently on the clean face (C to 1 Si (×2); C to 1 Rh; O to 1 Si), so the two faces' values are of unlike states."], "run_times": ["a search for a fragment's layers with the learned potential PET-MAD (186 atoms): 5,794 s on 16 vCPUs (AMD EPYC).", "anneals by molecular dynamics, and relaxations with a learned potential, and not DFT (132 atoms): 88 s on one shared H100.", "relaxations with a learned potential, and not DFT, 2 runs (132 to 175 atoms): 2 to 4 s each on one shared H100.", "rev-vdW-DF2 relaxation of a slab in our DFT code, 9 runs (132 to 175 atoms): 179 to 1,828 s each on 16 vCPUs (AMD EPYC, Intel Xeon).", "rev-vdW-DF2 single point on a slab in our DFT code, with a search for lower electronic states, 5 runs (132 to 175 atoms): 41 to 795 s each on 16 vCPUs (AMD EPYC).", "a search for a fragment's poses with the learned potential PET-MAD (139 atoms): 2,314 s on 16 vCPUs (AMD EPYC).", "a search for a fragment's poses among spectators with the learned potential PET-MAD, 2 runs (175 atoms): 975 to 1,356 s each on 16 vCPUs (AMD EPYC).", "r²SCAN+rVV10 single point on a slab in our DFT code, with a search for lower electronic states, 2 runs (132 to 175 atoms): 290 to 432 s each on 16 vCPUs (AMD EPYC, Intel Xeon).", "optB88-vdW single point on a slab in our DFT code, with a search for lower electronic states, 2 runs (132 to 175 atoms): 58 to 93 s each on 16 vCPUs (AMD EPYC).", "RPBE single point on a slab in our DFT code, with a search for lower electronic states, 2 runs (132 to 175 atoms): 35 to 98 s each on 16 vCPUs (AMD EPYC).", "rev-vdW-DF2 force constants of an adsorbate by finite differences in our DFT code, 8 runs (175 atoms): 960 to 4,352 s each on 16 vCPUs (AMD EPYC, Intel Xeon)."]}